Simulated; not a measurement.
{"formula": "Y3CBi", "space_group": "Pm-3m", "property": "orbital make-up of the electronic states", "method": {"name": "r²SCAN, with Löwdin's projections of the states", "program": "our DFT code", "known_error": "In our tests on 61 crystals, our DFT code and VASP agreed within 0.05 eV on a centre and 1 point on a share nine times in ten, but another choice of orbitals often changes a share by 10 to 60% of itself, and typically moves a centre by 0.1 eV, or by 0.3 for an early metal's d and 0.7 for a metal's p."}, "notes": ["Our DFT code projects the states on free atoms' orbitals, made orthogonal by Löwdin's method, and our own script averages over energy, so counts and shares are approximate.", "A shell's centre is the mean energy of the middle 80% of its filled states, over all its element's atoms, and its marks are the means around their 10% and 90% points. Its count includes its share of the bonds, so a formally empty shell has one too.", "Energies are from the Fermi level, and states are counted down to −17 eV. A shell may have gaps between its marks, so its centre is a mean and needn't be a level. Weight in a distant band can pull a mark far out, and the centre too.", "Densities of states are of both spins, and are converged to about 5%, except beside narrow peaks and in dips. Those at the Fermi level are averaged over about 0.1 eV, so beside a steep edge they take in its tail.", "The rest of the states lies in shells that aren't named, such as most elements' outer s, or in no orbital, as between the atoms. Most metals' empty p shells aren't projected on, so their neighbours' counts and shares take in part of that weight.", "The d shell of Y is wide enough to take in part of the neighbours' states, so its weight in the filled states and at the Fermi level can be too high.", "These states are calculated without spin–orbit coupling, which would split Bi 6p."], "values": {"filled_shells": {"Y 4d": {"electrons_per_atom": 2.1, "centre_eV": null, "lower_mark_eV": null, "upper_mark_eV": -0.3}, "C 2p": {"electrons_per_atom": 3.4, "centre_eV": -2.71, "lower_mark_eV": -4.2, "upper_mark_eV": -1.8}, "Bi 6s": {"electrons_per_atom": 1.6, "centre_eV": -11.86, "lower_mark_eV": -12.1, "upper_mark_eV": -11.3}, "Bi 6p": {"electrons_per_atom": 3.7, "centre_eV": -3.57, "lower_mark_eV": -4.6, "upper_mark_eV": -2.8}}, "states_at_the_fermi_level_per_eV_per_atom": 0.58, "mean_states_per_eV_per_atom_in_ranges_from_the_fermi_level": {"−1.5 to 0 eV": 0.28, "−0.3 to 0 eV": 0.57, "0 to 0.3 eV": 0.61, "0 to 1.5 eV": 1.07}, "shares_at_the_fermi_level_percent": {"Y 4d": 84, "C 2p": 4, "Bi 6p": 3, "Bi 6s": 2, "the rest": 8}, "states_at_the_fermi_level_per_eV_per_atom_of_its_element": {"Y 4d": 0.82, "C 2p": 0.12, "Bi 6s": 0.046, "Bi 6p": 0.08}}, "structure": {"cell": {"a": 4.916}, "sites": [["Y", "3c", 0, 0.5, 0.5], ["C", "1b", 0.5, 0.5, 0.5], ["Bi", "1a", 0, 0, 0]], "relaxed_in": "r²SCAN", "starting_structure": "a calculated one from the Open Quantum Materials Database"}, "ground_state": {"method": "r²SCAN", "program": "our DFT code", "energy_above_hull_meV_per_atom": 22, "magnetic_order": "none"}, "notes_on_the_results": {"notes": ["Part of Y 4d lies far down, among the s bands, which pull its lower mark down to −7.7 eV, and can pull its centre too, which comes out at −2.57 eV, so neither is given as a value.", "Within 1.5 eV of the Fermi level the density of states, per eV and atom and averaged over about 0.1 eV, is highest (1.84) at +1.15 eV. It stays above half of that from +0.68 to +1.43 eV. Within 1.5 eV of the Fermi level it is lowest (0.088) at −1.25 eV.", "The remaining notes are on the crystal's structure and ground state.", "The crystal lies 22 meV per atom above another structure of this formula, one from OQMD in space group Cmmm."]}, "run_times": {"this_property": ["Our DFT code, r²SCAN single point with density of states (5 atoms, 7×7×7 k-mesh, 14×14×14 k-mesh for the density of states): 16 s on 4 vCPUs (Intel Xeon)."]}}